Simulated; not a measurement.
{"material": "amorphous Be₀.₇Y₀.₃O₁.₁₅ on GaN", "family": "amorphous insulators on GaN and silicon carbide", "design": {"channel": "GaN", "host": "Be", "guest": "Y", "share": 0.3, "nitrogen": 0}, "what": "one cell of amorphous Be₀.₇Y₀.₃O₁.₁₅", "formula": "Be42Y18O69", "method": "Quenched from the melt with the learned potential PET-MAD, which also gave the vibrations, and relaxed with its cell in r²SCAN (our DFT code). The gap with vibrations is from one snapshot, so its difference from the gap at rest is noisy. A gap is at Γ. It passes over one filled level for every 20 anions, and up to as many empty ones that are spread over fewer than ten atoms. The optical permittivity is from r²SCAN in VASP.", "check_against_measurements": {"summary": "Barriers for holes were compared with 18 photoemission values from three groups, mostly of simple oxides on GaN. A change of insulator within one group's values was 0.63 eV off, against 1.03 eV for predicting no change, but among the metal oxides alone it was hardly better than predicting no change. Barriers for electrons failed the same check (1.6 eV off, no better than no change), and oxynitrides, the interface's own dipole and the other properties are unchecked.", "properties": {"barrier for holes": {"bar": "missed, with an error in a change of 0.63 eV, where 0.5 was allowed and predicting no change gives 1.03", "least_change_taken_as_resolved": "0.65 eV"}}, "failed": {"barrier for electrons": "an error in a change of 1.63 eV, against a bar of 0.50 and 1.60 for predicting no change"}}, "known_limit": "Against 12 measured cases on GaN and SiC, ten of this method's conduction edges were within about 0.8 eV, as often high as low. MgO's was about 3 eV too low, and that of an oxide of Al and Ti 1.5 eV too high. So a change in the barrier for electrons between insulators was no better than predicting none.", "caveats": ["By our own rule, a cell is partly crystallised if its cations' strongest Bragg peak is over half a perfect crystal's. Glassy ones have 0.15 to 0.4 of it, and some lie between.", "The hybrid's gaps of these glasses can miss those of real films by about 2 eV either way. Silica's is 9.9 eV against a measured 8.9 (Afanas'ev and Stesmans, 2000), and MgO's barriers on GaN are 2.3 eV for holes and 0.1 for electrons, against a measured 1.2 and 2.8 (Supardan and colleagues, 2019)."], "quench_ps": 14.7, "partly_crystallised": false, "density_g_cm3": 3.678, "optical_permittivity_zz": 3.157, "gap_ev": {"r2scan": 4.588, "hse06": 5.665, "dielectric_dependent_pbe0": 7.029, "dielectric_dependent_pbe0_with_vibrations": 7.033}, "cations": {"Be": {"anions_around": 3.5, "median_bond_angstrom": 1.589}, "Y": {"anions_around": 7.056, "median_bond_angstrom": 2.33}}, "largest_force_left_ev_angstrom": 0.045, "structure_from_learned_potential": {"lattice_angstrom": [[11.159, 0.0, 0.0], [0.0, 11.159, 0.0], [0.0, 0.0, 11.159]], "sites_fractional": [["O", 0.0317, 0.3451, 0.9533], ["O", 0.0568, 0.5566, 0.8594], ["O", 0.3124, 0.8989, 0.2408], ["Be", 0.2279, 0.0066, 0.23], ["O", 0.6551, 0.4432, 0.3891], ["Be", 0.3197, 0.6038, 0.8659], ["O", 0.7446, 0.1899, 0.8085], ["O", 0.7094, 0.7796, 0.9364], ["Be", 0.4094, 0.6403, 0.3966], ["O", 0.6203, 0.9883, 0.9426], ["O", 0.9468, 0.8588, 0.9587], ["O", 0.2263, 0.1253, 0.2957], ["O", 0.6044, 0.1462, 0.6286], ["O", 0.606, 0.2255, 0.9858], ["Y", 0.4609, 0.7657, 0.6881], ["O", 0.7494, 0.5711, 0.5442], ["O", 0.6182, 0.6452, 0.1303], ["Be", 0.3961, 0.305, 0.743], ["O", 0.5228, 0.3346, 0.7959], ["Y", 0.2047, 0.6898, 0.5476], ["Be", 0.5568, 0.7611, 0.1793], ["Be", 0.1287, 0.3999, 0.4249], ["O", 0.3977, 0.0435, 0.9788], ["Y", 0.2906, 0.2189, 0.4655], ["Be", 0.7528, 0.7586, 0.7952], ["Be", 0.6821, 0.9719, 0.1787], ["Y", 0.2928, 0.8761, 0.0151], ["Y", 0.825, 0.0146, 0.9068], ["Be", 0.6989, 0.6894, 0.5858], ["O", 0.3475, 0.1834, 0.7913], ["O", 0.8667, 0.6727, 0.096], ["Be", 0.7754, 0.329, 0.174], ["Be", 0.6093, 0.8585, 0.9751], ["Be", 0.3273, 0.7715, 0.2885], ["O", 0.464, 0.743, 0.2977], ["Be", 0.5138, 0.9998, 0.0422], ["O", 0.2173, 0.7036, 0.9351], ["Y", 0.705, 0.967, 0.5851], ["Y", 0.8911, 0.4854, 0.9916], ["Be", 0.9683, 0.3424, 0.2914], ["O", 0.4442, 0.6657, 0.8582], ["O", 0.9931, 0.0004, 0.7517], ["O", 0.0506, 0.762, 0.7587], ["Be", 0.5229, 0.1297, 0.5126], ["O", 0.1273, 0.3549, 0.7312], ["Be", 0.0455, 0.8914, 0.8522], ["Y", 0.7009, 0.247, 0.4067], ["O", 0.197, 0.1748, 0.9779], ["Y", 0.1929, 0.3459, 0.0957], ["Be", 0.3833, 0.4404, 0.0243], ["Be", 0.7537, 0.6177, 0.1701], ["Y", 0.9946, 0.629, 0.2563], ["O", 0.0889, 0.5395, 0.1032], ["O", 0.2355, 0.3713, 0.3429], ["Y", 0.4903, 0.9534, 0.3324], ["Be", 0.1631, 0.5796, 0.9916], ["Be", 0.5128, 0.3259, 0.9501], ["O", 0.9745, 0.8147, 0.3084], ["Be", 0.2287, 0.4565, 0.6659], ["Be", 0.1527, 0.6717, 0.8099], ["O", 0.1951, 0.0783, 0.5903], ["O", 0.5209, 0.4573, 0.0048], ["O", 0.2606, 0.6797, 0.3603], ["O", 0.1631, 0.9619, 0.8938], ["Y", 0.152, 0.134, 0.7801], ["Be", 0.0548, 0.3706, 0.6073], ["O", 0.4899, 0.2616, 0.4606], ["O", 0.3838, 0.2924, 0.0049], ["O", 0.6578, 0.8559, 0.2554], ["Y", 0.5365, 0.1025, 0.8088], ["Be", 0.6004, 0.1861, 0.1192], ["Be", 0.091, 0.1601, 0.2715], ["Y", 0.9596, 0.9486, 0.1701], ["O", 0.2718, 0.4908, 0.9467], ["O", 0.4303, 0.6411, 0.5377], ["O", 0.8471, 0.6519, 0.8536], ["Y", 0.9997, 0.0876, 0.512], ["Be", 0.9384, 0.8904, 0.6813], ["O", 0.7731, 0.6474, 0.316], ["O", 0.9408, 0.8948, 0.5396], ["Be", 0.7342, 0.2084, 0.6619], ["O", 0.5027, 0.8458, 0.067], ["Be", 0.3341, 0.1724, 0.9525], ["O", 0.1473, 0.4882, 0.5442], ["O", 0.6812, 0.791, 0.4893], ["Be", 0.8019, 0.4569, 0.6045], ["Y", 0.5125, 0.4477, 0.5355], ["O", 0.7896, 0.9999, 0.109], ["O", 0.4334, 0.5058, 0.3623], ["Be", 0.6605, 0.3585, 0.7713], ["O", 0.6384, 0.2793, 0.209], ["Be", 0.8531, 0.7503, 0.977], ["O", 0.7063, 0.3589, 0.6369], ["O", 0.7301, 0.4188, 0.8761], ["Be", 0.0853, 0.4157, 0.8469], ["O", 0.2481, 0.5977, 0.7301], ["O", 0.7695, 0.4744, 0.1501], ["Be", 0.9618, 0.2375, 0.0251], ["Y", 0.5596, 0.4652, 0.2069], ["O", 0.2961, 0.8524, 0.6035], ["O", 0.0117, 0.6688, 0.4778], ["O", 0.9836, 0.103, 0.9974], ["O", 0.8305, 0.2827, 0.0426], ["O", 0.3525, 0.4589, 0.1609], ["O", 0.936, 0.4471, 0.5981], ["O", 0.3449, 0.3777, 0.6361], ["O", 0.5506, 0.9325, 0.7043], ["Be", 0.326, 0.4574, 0.2934], ["Be", 0.7333, 0.2758, 0.9357], ["O", 0.8087, 0.8726, 0.7358], ["Be", 0.736, 0.5494, 0.4084], ["Be", 0.2984, 0.9841, 0.5707], ["O", 0.0101, 0.4591, 0.3629], ["Be", 0.1198, 0.0603, 0.0032], ["O", 0.0477, 0.2704, 0.198], ["O", 0.652, 0.6903, 0.7171], ["O", 0.6233, 0.0603, 0.4204], ["Be", 0.0039, 0.5303, 0.5031], ["O", 0.4029, 0.0442, 0.4945], ["O", 0.8443, 0.2974, 0.2947], ["Y", 0.6165, 0.5958, 0.9149], ["O", 0.9993, 0.0721, 0.3213], ["Be", 0.967, 0.7972, 0.4452], ["Be", 0.9716, 0.6562, 0.8066], ["O", 0.0872, 0.277, 0.5007], ["O", 0.1505, 0.9819, 0.1188], ["Be", 0.7108, 0.7694, 0.3546], ["O", 0.5633, 0.0549, 0.1655], ["O", 0.8219, 0.1491, 0.5637]]}, "structure_after_r2scan": {"lattice_angstrom": [[11.552, 0.021, 0.135], [0.021, 11.069, 0.074], [0.135, 0.074, 10.887]], "sites_fractional": [["O", 0.0318, 0.3526, 0.9676], ["O", 0.0515, 0.5579, 0.8567], ["O", 0.3125, 0.8993, 0.2429], ["Be", 0.2268, 0.006, 0.2334], ["O", 0.6499, 0.4433, 0.3882], ["Be", 0.3187, 0.6017, 0.8635], ["O", 0.7461, 0.1868, 0.8033], ["O", 0.7142, 0.7784, 0.9395], ["Be", 0.4175, 0.6408, 0.4081], ["O", 0.6242, 0.9896, 0.9407], ["O", 0.9456, 0.8606, 0.9585], ["O", 0.2279, 0.1306, 0.2917], ["O", 0.607, 0.1493, 0.6204], ["O", 0.6044, 0.2277, 0.9785], ["Y", 0.4622, 0.7665, 0.6842], ["O", 0.7564, 0.5695, 0.543], ["O", 0.6161, 0.6402, 0.1284], ["Be", 0.3935, 0.3062, 0.7397], ["O", 0.5202, 0.3403, 0.7815], ["Y", 0.1812, 0.7023, 0.5635], ["Be", 0.5566, 0.758, 0.177], ["Be", 0.1233, 0.4006, 0.4288], ["O", 0.4005, 0.0395, 0.9742], ["Y", 0.2928, 0.2206, 0.4664], ["Be", 0.7554, 0.7612, 0.7934], ["Be", 0.6809, 0.9741, 0.1771], ["Y", 0.2919, 0.8778, 0.0159], ["Y", 0.8264, 0.0201, 0.9086], ["Be", 0.6957, 0.6856, 0.5829], ["O", 0.35, 0.1812, 0.7864], ["O", 0.8655, 0.6593, 0.0857], ["Be", 0.7717, 0.3263, 0.1668], ["Be", 0.6151, 0.8584, 0.9727], ["Be", 0.3322, 0.7729, 0.2991], ["O", 0.4642, 0.7426, 0.2959], ["Be", 0.5132, 0.9944, 0.0387], ["O", 0.2197, 0.703, 0.9419], ["Y", 0.7047, 0.9666, 0.5789], ["Y", 0.8781, 0.4827, 0.9716], ["Be", 0.9625, 0.3399, 0.2978], ["O", 0.4401, 0.6602, 0.8545], ["O", 0.9949, 0.0056, 0.7473], ["O", 0.0613, 0.7627, 0.7586], ["Be", 0.5209, 0.1276, 0.5071], ["O", 0.1297, 0.3554, 0.7406], ["Be", 0.0474, 0.8932, 0.8507], ["Y", 0.698, 0.2452, 0.4058], ["O", 0.2017, 0.1742, 0.9806], ["Y", 0.1946, 0.3436, 0.1095], ["Be", 0.3834, 0.4339, 0.0248], ["Be", 0.7496, 0.6098, 0.1627], ["Y", 0.9802, 0.6259, 0.2532], ["O", 0.112, 0.5493, 0.1275], ["O", 0.2297, 0.3758, 0.3454], ["Y", 0.4902, 0.9511, 0.3284], ["Be", 0.1883, 0.585, 0.0195], ["Be", 0.5116, 0.326, 0.9448], ["O", 0.9557, 0.8131, 0.3028], ["Be", 0.2259, 0.4575, 0.6662], ["Be", 0.1492, 0.6647, 0.8224], ["O", 0.1996, 0.0749, 0.5891], ["O", 0.5166, 0.4559, 0.0017], ["O", 0.2767, 0.6882, 0.3911], ["O", 0.1618, 0.962, 0.8931], ["Y", 0.1584, 0.1372, 0.7795], ["Be", 0.0552, 0.3751, 0.6182], ["O", 0.4861, 0.259, 0.4552], ["O", 0.3868, 0.2889, 0.9988], ["O", 0.6551, 0.852, 0.2472], ["Y", 0.5374, 0.1017, 0.8041], ["Be", 0.6003, 0.184, 0.1145], ["Be", 0.0958, 0.1605, 0.2795], ["Y", 0.9583, 0.9594, 0.1717], ["O", 0.2735, 0.4901, 0.953], ["O", 0.4761, 0.6398, 0.5384], ["O", 0.8524, 0.6591, 0.8405], ["Y", 0.0009, 0.0907, 0.5241], ["Be", 0.9292, 0.9026, 0.6807], ["O", 0.769, 0.6418, 0.3081], ["O", 0.9401, 0.8963, 0.5394], ["Be", 0.7348, 0.207, 0.6568], ["O", 0.505, 0.8422, 0.0611], ["Be", 0.3355, 0.1703, 0.9492], ["O", 0.1397, 0.4922, 0.5492], ["O", 0.6904, 0.7909, 0.4842], ["Be", 0.8054, 0.4559, 0.6075], ["Y", 0.5127, 0.4426, 0.5401], ["O", 0.7901, 0.0112, 0.1151], ["O", 0.4279, 0.5038, 0.3691], ["Be", 0.6546, 0.3634, 0.7607], ["O", 0.6402, 0.2744, 0.2063], ["Be", 0.855, 0.7494, 0.9719], ["O", 0.7095, 0.3558, 0.6282], ["O", 0.7218, 0.4213, 0.8658], ["Be", 0.0884, 0.4209, 0.8572], ["O", 0.2456, 0.5962, 0.7322], ["O", 0.7603, 0.4684, 0.1364], ["Be", 0.9598, 0.2398, 0.0209], ["Y", 0.5547, 0.4602, 0.2078], ["O", 0.2993, 0.8494, 0.6099], ["O", 0.0049, 0.67, 0.4779], ["O", 0.9898, 0.1054, 0.9989], ["O", 0.8279, 0.277, 0.0294], ["O", 0.3559, 0.4506, 0.1648], ["O", 0.9361, 0.4473, 0.613], ["O", 0.3385, 0.3788, 0.6332], ["O", 0.5502, 0.9335, 0.6985], ["Be", 0.3248, 0.459, 0.2996], ["Be", 0.7296, 0.2738, 0.9263], ["O", 0.8064, 0.8844, 0.7389], ["Be", 0.7316, 0.5469, 0.4071], ["Be", 0.3012, 0.9817, 0.5707], ["O", 0.0028, 0.4563, 0.3703], ["Be", 0.1222, 0.0609, 0.006], ["O", 0.0483, 0.2712, 0.2108], ["O", 0.655, 0.6953, 0.7198], ["O", 0.6202, 0.0572, 0.413], ["Be", 0.9983, 0.5302, 0.5073], ["O", 0.4036, 0.0424, 0.4926], ["O", 0.8407, 0.2992, 0.2898], ["Y", 0.609, 0.5998, 0.9145], ["O", 0.0107, 0.0676, 0.3308], ["Be", 0.9562, 0.7973, 0.4436], ["Be", 0.9756, 0.6592, 0.7987], ["O", 0.0867, 0.2773, 0.5114], ["O", 0.1498, 0.9782, 0.1236], ["Be", 0.7136, 0.7674, 0.3463], ["O", 0.5617, 0.0531, 0.1607], ["O", 0.8195, 0.1441, 0.5575]]}, "run_times": ["r²SCAN and HSE06 on the channel's crystal in our DFT code (4 atoms): 11 s on 16 vCPUs (Intel Xeon).", "melt, quench and vibrations of the glass with PET-MAD, 6 runs (129 atoms): 2,192 to 3,341 s each on 4 vCPUs (AMD EPYC).", "r²SCAN relaxation of the glass in our DFT code, 6 runs (129 atoms): 73 to 225 s each on 16 vCPUs (AMD EPYC, Intel Xeon).", "levels of the glass in our DFT code, once with HSE06 and twice with dielectric-dependent PBE0, 6 runs (129 atoms): 179 to 435 s each on 16 vCPUs (AMD EPYC, Intel Xeon).", "melt and quench of the insulator on the channel with PET-MAD, 10 runs (306 atoms): 1,515 to 4,765 s each on 16 vCPUs (AMD EPYC).", "r²SCAN relaxation of the stack in our DFT code, 10 runs (396 atoms): 305 to 445 s each on 16 vCPUs (AMD EPYC)."]}